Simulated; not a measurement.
{"material": "amorphous SiO₂/largely crystalline HfO₂ with an oxide layer of 50% Tb and 50% W", "family": "dipole layers between amorphous silica and largely crystalline hafnia", "design": {"dopant": "W", "codopant": "Tb", "share": 50}, "added_cations_1e14_per_cm2": {"Tb": 3.63, "W": 3.63}, "method": "Learned potentials made this structure. NEP89 quenched the two films, and PET-MAD relaxed them, and then, with every mass set to 25 u, melted the middle of the stack at 5000 K, held it at 3200 K for 4.5 ps, cooled it to 1400 K in 9 ps and then to 100 K, and relaxed it. r²SCAN in our DFT code at 500 eV (PAW, Γ point, dipole correction) then relaxed it for up to 12 steps, towards 0.12 eV/Å. Atoms tagged 0 stayed where the potentials put them, and those tagged 2 moved as one body. The undoped stacks' and crystalline oxides' values were calculated beforehand in our DFT code, with the same PAW files. A threshold shift is the vacuum step of a blank, which is the same stack with a layer of HfO₂, less this stack's. The learned potential is poor for open 4f shells, so it melted Y in place of Tb, and only the DFT relaxation tells the two apart. There Tb is trivalent, with its 4f electrons held in the core, so their levels are left out of the gap.", "check_against_measurements": "This method missed its check: for six elements, differences between mean shifts were 0.32 V off, where 0.25 was allowed and predicting no change gives 0.44. That supports a large change's direction, and not its size. The other quantities are unchecked. No measured shift was compared for Tb. No measured shift was compared for W.", "limits": "There is no silicon channel, gate metal or fixed charge, and the layer was put at the interface by hand. The potentials have no explicit long-range electrostatics. PET-MAD's energies favour large dipoles more than r²SCAN's do, so it probably exaggerates differences between layers. The slab's free faces can set its gap. The melt's height is fixed by an assumed volume for each oxide, which the added thickness mostly repeats.", "note": "This is one small glass. Its step scatters from glass to glass by 0.6 to 1.2 V, depending on the layer, so only the mean of many is a prediction. A state's shares are as our DFT code divides it among the atoms, and another division would give other shares.", "caution": "Some of these results are doubtful; see the notes after them.", "zero_of_the_shifts": "The blank only adds HfO₂ to HfO₂, which should shift nothing, yet its vacuum step lies 0.26 ± 0.05 V from that of the stack with no layer, for an unknown cause. So the zero of these shifts is unsure by about that much, and those from the blank were mostly more negative than the measured ones. This layer's mean shift is negative from the blank and positive from the stack with no layer, so the calculation doesn't show which way it moves a threshold.", "threshold_shift_of_all_cells_V": {"mean": -0.208, "standard_error": 0.063, "cells": 125, "mean_from_the_stack_with_no_layer": 0.048}, "r2SCAN": {"vacuum_step_hafnia_less_silica_eV": -2.801, "slab_gap_eV": 2.553, "highest_filled_state_shares": {"O": 0.95, "Si": 0.03, "Hf": 0.0, "W": 0.0, "Tb": 0.02}, "lowest_empty_state_shares": {"O": 0.37, "Si": 0.0, "Hf": 0.07, "W": 0.56, "Tb": 0.0}, "threshold_shift_V": 0.939, "largest_force_left_eV_per_angstrom": 0.177, "dopants": {"Tb": {"effective_coordination_number": 5.16, "oxygen_bond_angstrom": 2.274, "share_of_its_oxygens_on_Si": 0.24, "share_of_its_oxygens_on_Hf": 0.43}, "W": {"effective_coordination_number": 4.23, "oxygen_bond_angstrom": 1.821, "share_of_its_oxygens_on_Si": 0.0, "share_of_its_oxygens_on_Hf": 0.5}}, "Si_O_Si_bridges": 46, "oxygens_on_one_Si": 4, "O_O_bonds": 0}, "structure_from_the_learned_potentials": {"cell_angstrom": [10.5, 10.5, 30.0], "elements": "O O O O Si O Si O O O O O Si O O Si Si Si O Si Si O O O Si O Si O O Si O O O Si O O O O O Si Si O O Si O O O O O Si Si O O O O O O Si Si O Si O O O Si Si O O Si O O Si O Hf Hf O O O O O O O O O O O O Hf O O Hf Hf O O O Hf Hf O O Hf O Hf Hf O Hf Hf Hf Hf O O Hf O Hf O O O O O O O O O O Hf O O O O Hf Hf Hf Hf O O O O Hf O Hf O O Hf O O W O W W Tb Tb O O O O O W O O O Tb O O O O O O O O Tb O", "tags": "01001111001000010100011011110001001000001110110010001011111100011010110121211222221112211222122211121112112111222212111121112122211212222221211111111111111111111111111111", "positions_angstrom": [[7.958, 3.794, 7.616], [6.128, 8.519, 10.032], [5.118, 6.359, 5.316], [9.864, 5.05, 6.065], [2.894, 9.735, 9.495], [0.761, 2.821, 9.689], [2.714, 4.843, 10.852], [6.653, 9.995, 12.129], [9.252, 0.925, 7.768], [0.346, 1.408, 5.634], [2.684, 4.021, 12.216], [6.62, 9.999, 7.63], [1.799, 3.466, 8.578], [5.679, 4.941, 7.405], [5.818, 0.955, 5.457], [0.636, 6.763, 11.517], [1.825, 1.175, 6.312], [6.201, 8.492, 11.675], [1.164, 7.209, 6.523], [4.845, 2.131, 6.008], [5.746, 4.946, 5.772], [6.329, 3.766, 9.698], [5.392, 4.327, 12.301], [1.703, 10.051, 6.318], [0.939, 1.356, 10.372], [4.768, 8.028, 12.362], [8.275, 6.226, 11.68], [5.665, 5.283, 16.725], [5.318, 7.782, 7.646], [0.31, 5.913, 7.097], [3.46, 8.271, 5.971], [1.181, 5.465, 10.715], [8.858, 8.914, 8.796], [5.643, 9.071, 8.579], [2.966, 8.838, 10.8], [2.117, 8.838, 8.396], [7.311, 4.863, 5.307], [4.976, 3.59, 5.256], [1.847, 2.175, 7.6], [2.095, 8.552, 6.798], [9.437, 7.521, 9.349], [8.829, 1.063, 12.396], [7.765, 0.539, 9.987], [9.296, 1.217, 6.138], [9.783, 6.374, 12.368], [3.049, 3.984, 9.483], [4.357, 10.012, 8.897], [9.771, 6.56, 8.122], [8.362, 6.615, 10.116], [6.4, 3.652, 8.089], [5.002, 7.804, 6.046], [8.697, 2.614, 5.562], [0.161, 7.832, 10.385], [8.28, 0.032, 5.588], [10.326, 0.262, 9.966], [6.64, 2.168, 11.706], [3.668, 6.183, 10.863], [9.006, 0.021, 9.086], [7.482, 0.805, 11.576], [3.792, 7.8, 16.956], [6.719, 10.214, 5.993], [3.318, 1.574, 5.734], [5.481, 2.404, 7.518], [0.924, 1.514, 11.962], [10.266, 1.344, 13.118], [8.514, 4.124, 6.12], [2.325, 0.683, 9.866], [6.064, 8.851, 5.368], [6.512, 3.748, 11.328], [7.261, 7.385, 12.216], [1.253, 4.799, 7.829], [3.362, 7.559, 11.669], [6.286, 2.383, 22.92], [8.922, 9.532, 20.614], [7.751, 2.381, 24.313], [10.164, 9.441, 19.068], [2.423, 0.617, 20.835], [1.033, 5.884, 22.924], [1.033, 9.388, 22.92], [1.036, 2.386, 22.93], [9.009, 9.396, 22.723], [3.797, 7.637, 24.679], [8.549, 5.7, 16.922], [7.318, 6.33, 19.627], [3.883, 3.434, 17.272], [6.603, 4.129, 24.742], [3.76, 9.398, 22.724], [1.008, 0.651, 19.335], [10.296, 2.385, 19.124], [3.795, 4.135, 24.69], [5.173, 7.632, 23.214], [7.756, 5.88, 24.312], [6.958, 6.154, 14.568], [1.358, 7.636, 24.732], [9.011, 2.384, 22.731], [5.167, 0.634, 23.212], [3.498, 5.843, 20.603], [1.281, 3.489, 17.052], [10.261, 4.142, 21.08], [10.417, 0.636, 23.215], [2.215, 9.401, 18.973], [3.756, 5.643, 16.968], [1.027, 4.107, 19.074], [6.608, 7.631, 24.738], [0.865, 7.609, 19.117], [3.484, 9.344, 20.648], [7.756, 9.385, 24.309], [3.701, 2.406, 20.6], [10.211, 0.635, 21.091], [7.803, 0.911, 20.24], [2.505, 5.884, 24.309], [6.283, 9.383, 22.924], [2.504, 2.385, 24.318], [9.043, 4.135, 24.686], [2.695, 2.196, 15.106], [1.352, 0.633, 24.742], [6.599, 7.86, 17.225], [2.365, 2.243, 18.988], [1.096, 8.21, 17.177], [4.708, 5.983, 18.995], [9.042, 0.633, 24.688], [9.872, 7.654, 20.952], [4.858, 4.195, 21.056], [8.919, 5.73, 20.607], [6.6, 0.634, 24.738], [4.934, 0.542, 21.097], [3.794, 0.636, 24.686], [1.355, 4.137, 24.744], [10.42, 7.636, 23.211], [6.063, 0.452, 19.34], [5.935, 7.67, 19.105], [10.419, 4.133, 23.218], [7.778, 3.977, 20.429], [9.01, 5.886, 22.727], [9.048, 7.637, 24.68], [3.763, 5.881, 22.726], [2.504, 9.388, 24.308], [3.76, 2.388, 22.732], [5.168, 4.13, 23.218], [8.829, 8.132, 15.559], [6.284, 5.879, 22.927], [9.005, 2.461, 20.642], [4.851, 7.628, 21.05], [10.279, 5.815, 19.111], [7.651, 6.887, 16.058], [6.428, 0.573, 17.302], [2.748, 9.288, 16.955], [7.385, 1.837, 16.449], [6.222, 4.299, 18.875], [10.342, 9.781, 15.804], [1.909, 7.262, 12.454], [0.09, 0.023, 13.95], [7.702, 3.013, 17.731], [5.239, 2.29, 19.273], [3.628, 0.472, 17.127], [2.615, 2.185, 16.871], [7.832, 4.672, 11.74], [8.862, 1.003, 16.003], [4.761, 9.395, 19.067], [1.68, 3.829, 14.004], [6.506, 2.644, 15.125], [7.18, 9.079, 19.843], [2.229, 5.813, 18.563], [1.186, 0.648, 17.234], [2.236, 9.47, 15.321], [10.377, 2.733, 13.933], [3.353, 5.147, 15.108], [2.374, 4.13, 20.601], [5.462, 4.562, 14.397], [2.252, 7.546, 20.645]]}, "structure_after_r2SCAN": {"cell_angstrom": [10.5, 10.5, 30.0], "elements": "O O O O Si O Si O O O O O Si O O Si Si Si O Si Si O O O Si O Si O O Si O O O Si O O O O O Si Si O O Si O O O O O Si Si O O O O O O Si Si O Si O O O Si Si O O Si O O Si O Hf Hf O O O O O O O O O O O O Hf O O Hf Hf O O O Hf Hf O O Hf O Hf Hf O Hf Hf Hf Hf O O Hf O Hf O O O O O O O O O O Hf O O O O Hf Hf Hf Hf O O O O Hf O Hf O O Hf O O W O W W Tb Tb O O O O O W O O O Tb O O O O O O O O Tb O", "tags": "01001111001000010100011011110001001000001110110010001011111100011010110121211222221112211222122211121112112111222212111121112122211212222221211111111111111111111111111111", "positions_angstrom": [[7.958, 3.794, 7.616], [6.089, 8.472, 10.034], [5.118, 6.359, 5.316], [9.864, 5.05, 6.065], [2.901, 9.709, 9.506], [0.792, 2.8, 9.729], [2.726, 4.736, 10.908], [6.482, 9.99, 12.09], [9.252, 0.925, 7.768], [0.346, 1.408, 5.634], [2.787, 3.746, 12.161], [6.62, 9.999, 7.63], [1.799, 3.466, 8.578], [5.679, 4.941, 7.405], [5.818, 0.955, 5.457], [0.618, 6.702, 11.564], [1.825, 1.175, 6.312], [6.119, 8.453, 11.673], [1.164, 7.209, 6.523], [4.845, 2.131, 6.008], [5.746, 4.946, 5.772], [6.36, 3.708, 9.688], [5.381, 4.27, 12.187], [1.703, 10.051, 6.318], [0.924, 1.334, 10.413], [4.715, 7.983, 12.396], [8.238, 6.252, 11.69], [5.417, 4.564, 16.518], [5.318, 7.782, 7.646], [0.31, 5.913, 7.097], [3.46, 8.271, 5.971], [1.159, 5.312, 10.923], [8.858, 8.914, 8.796], [5.643, 9.071, 8.579], [2.981, 8.775, 10.782], [2.117, 8.838, 8.396], [7.311, 4.863, 5.307], [4.976, 3.59, 5.256], [1.847, 2.175, 7.6], [2.095, 8.552, 6.798], [9.445, 7.517, 9.349], [8.764, 0.715, 12.368], [7.708, 0.511, 9.953], [9.296, 1.217, 6.138], [9.731, 6.416, 12.398], [3.045, 3.989, 9.475], [4.357, 10.012, 8.897], [9.771, 6.56, 8.122], [8.334, 6.675, 10.138], [6.4, 3.652, 8.089], [5.002, 7.804, 6.046], [8.697, 2.614, 5.562], [0.204, 7.728, 10.367], [8.28, 0.032, 5.588], [10.285, 0.276, 9.998], [6.751, 2.174, 11.76], [3.618, 6.109, 10.941], [8.987, 0.022, 9.079], [7.41, 0.722, 11.54], [3.592, 7.082, 16.832], [6.719, 10.214, 5.993], [3.318, 1.574, 5.734], [5.481, 2.404, 7.518], [0.827, 1.494, 12.042], [10.154, 0.934, 13.142], [8.514, 4.124, 6.12], [2.309, 0.635, 9.954], [6.064, 8.851, 5.368], [6.569, 3.734, 11.29], [7.207, 7.384, 12.265], [1.253, 4.799, 7.829], [3.32, 7.513, 11.693], [6.053, 1.591, 22.782], [8.719, 8.745, 20.467], [7.517, 1.589, 24.174], [9.966, 8.644, 18.943], [2.213, -0.174, 20.697], [0.799, 5.092, 22.785], [0.8, 8.596, 22.782], [0.802, 1.595, 22.791], [8.775, 8.605, 22.584], [3.564, 6.845, 24.541], [8.163, 4.795, 16.921], [7.098, 5.568, 19.527], [3.689, 2.708, 17.134], [6.37, 3.337, 24.604], [3.527, 8.606, 22.585], [0.816, -0.139, 19.175], [10.116, 1.592, 18.993], [3.562, 3.343, 24.551], [4.94, 6.84, 23.075], [7.522, 5.088, 24.173], [6.787, 5.398, 14.447], [1.125, 6.844, 24.594], [8.778, 1.592, 22.592], [4.934, -0.158, 23.074], [3.315, 5.049, 20.453], [1.062, 2.684, 16.945], [10.05, 3.353, 20.957], [10.184, -0.155, 23.076], [2.02, 8.614, 18.833], [3.519, 4.95, 16.827], [0.817, 3.325, 18.918], [6.375, 6.84, 24.6], [0.671, 6.831, 18.952], [3.272, 8.56, 20.502], [7.522, 8.593, 24.17], [3.516, 1.628, 20.437], [10.011, -0.16, 20.954], [7.623, 0.123, 20.068], [2.272, 5.092, 24.17], [6.049, 8.591, 22.785], [2.27, 1.593, 24.179], [8.81, 3.344, 24.548], [2.525, 1.543, 14.946], [1.118, -0.158, 24.603], [6.4, 7.08, 17.094], [2.193, 1.433, 18.83], [0.903, 7.465, 17.018], [4.512, 5.198, 18.838], [8.809, -0.159, 24.549], [9.667, 6.864, 20.83], [4.642, 3.41, 20.94], [8.712, 4.948, 20.454], [6.367, -0.158, 24.6], [4.733, -0.231, 20.955], [3.56, -0.155, 24.547], [1.121, 3.346, 24.606], [10.187, 6.844, 23.072], [5.867, -0.321, 19.194], [5.729, 6.902, 18.968], [10.186, 3.341, 23.08], [7.619, 3.182, 20.158], [8.777, 5.094, 22.588], [8.814, 6.846, 24.541], [3.529, 5.089, 22.588], [2.271, 8.596, 24.169], [3.527, 1.597, 22.593], [4.934, 3.338, 23.079], [8.747, 7.216, 15.539], [6.051, 5.088, 22.789], [8.815, 1.67, 20.492], [4.642, 6.837, 20.913], [10.076, 5.033, 18.973], [7.449, 6.059, 15.972], [6.178, -0.278, 17.151], [2.524, 8.562, 16.791], [7.113, 0.945, 16.215], [6.088, 3.538, 18.565], [10.182, 9.01, 15.493], [1.874, 7.261, 12.476], [0.083, -0.491, 13.728], [7.514, 2.11, 17.477], [5.067, 1.528, 19.132], [3.415, -0.255, 16.946], [2.442, 1.463, 16.71], [7.857, 4.682, 11.696], [8.546, 0.066, 15.683], [4.552, 8.631, 18.935], [1.528, 3.203, 13.767], [6.167, 1.801, 14.969], [6.966, 8.31, 19.71], [2.018, 5.044, 18.402], [0.984, -0.195, 17.062], [2.07, 8.681, 15.134], [10.165, 2.191, 14.139], [3.084, 4.437, 14.999], [2.175, 3.345, 20.43], [5.21, 3.818, 14.236], [2.049, 6.752, 20.492]]}, "notes_on_the_results": {"known_limit": "Where our DFT code holds a lanthanide's 4f shell in the core, it uses pslibrary's PAW files with an added f projector. That projector was set by agreement with VASP, so a repeat in VASP isn't wholly independent. "}, "run_times": ["melt and quench of 2 cells with the learned potential PET-MAD, 64 runs (170 atoms): 2,822 to 5,839 s each on 4 vCPUs (AMD EPYC, Intel Xeon).", "r²SCAN relaxation in our DFT code, 128 runs (170 atoms): 163 to 1,241 s each on 16 vCPUs (AMD EPYC, Intel Xeon).", "HSE06 single point in our DFT code, 3 runs (170 atoms): 606 to 1,069 s each on 16 vCPUs (AMD EPYC, Intel Xeon)."]}